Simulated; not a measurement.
{"series": "RhCl* + H* → Rh* + HCl*, on the clean faces of conductors", "what_changes": "the face", "about": "These values are gathered from the members' own records, and the series may have further members that aren't given here. A pair of members is compared in the methods that have both. The methods disagree on it if two put it in opposite orders, each by more than any stated margin, and it's otherwise too close to tell if one is within that margin. Signs are counted likewise. A percentage is null where the mean size is within the margin. Agreement between methods doesn't show that they're right.", "quantities": [{"quantity": "the reaction's energy, in eV", "methods_and_checks": ["Plane-wave PAW DFT. rev-vdW-DF2 made the structures and vibrations, from starts that learned potentials proposed, and r²SCAN+rVV10, optB88-vdW and RPBE are single points on those structures. optB88-vdW is close kin to rev-vdW-DF2, so their agreement shows little, and RPBE has no dispersion, so it binds large fragments too weakly. A star marks what is adsorbed. Each fragment is alone in its cell on a clean face, where a film that grows is crowded and rough. Energies are electronic, with no zero-point energy unless they say so. Against 9 binding energies of H, O and small molecules on Ru, Rh and Ir, derived from measurements, the mean absolute error was 0.33 eV (29% of the mean size) in rev-vdW-DF2, 0.49 (43%) in r²SCAN+rVV10, 0.33 (29%) in optB88-vdW and 0.29 (25%) in RPBE. In rev-vdW-DF2, all of them were too strong. RPBE's error is mostly that of NH₃ and two alkanes, which it binds too weakly or not at all. In rev-vdW-DF2, 7 differences between them of over 0.2 eV (0.61 on average) were 25% off, and 100% had the right sign. So rev-vdW-DF2 missed our pass mark (0.2 eV and 25%, with differences under 50% off and 85% right in sign). Trends between faces are barely tested. No measured case had a halogen, a precursor or a large ligand, or was on Mo or a compound. In all 26 whole reactions that were checked against tabulated enthalpies (of metal halides, carbonyls and RuO₄), all four methods put the way from the gaseous precursor to the film too far uphill, by a mean 1.6 to 1.9 eV a molecule (47% to 57% of the mean size). Their spread doesn't show this error, and how it's shared among the steps is unknown."], "members": [{"member": "MnP-type RhSi(011)", "rev-vdW-DF2": 1.36, "r²SCAN+rVV10": 1.54, "optB88-vdW": 1.4, "RPBE": 1.21}, {"member": "Rh(111)", "rev-vdW-DF2": 1.51, "r²SCAN+rVV10": 1.7, "optB88-vdW": 1.47, "RPBE": 1.36}, {"member": "RhAl(110)", "rev-vdW-DF2": 1.43, "r²SCAN+rVV10": 1.66, "optB88-vdW": 1.36, "RPBE": 1.1}], "agreement": {"margin": 0.05, "all methods but RPBE": {"on_each_member's_sign": {"agree": 3, "disagree": 0}, "on_each_pair's_order": {"agree": 1, "disagree": 0, "too_close_to_tell": 2}}, "all methods": {"on_each_member's_sign": {"agree": 3, "disagree": 0}, "on_each_pair's_order": {"agree": 1, "disagree": 1, "too_close_to_tell": 1}}, "r²SCAN+rVV10 against rev-vdW-DF2": {"on_each_member's_sign": {"agree": 3, "disagree": 0}, "on_each_pair's_order": {"agree": 2, "disagree": 0, "too_close_to_tell": 1}, "mean_difference": 0.2, "mean_absolute_difference_as_percent_of_the_mean_size": 14.0, "mean_absolute_difference_in_changes_between_members_as_percent_of_their_mean_size": 33.3}, "optB88-vdW against rev-vdW-DF2": {"on_each_member's_sign": {"agree": 3, "disagree": 0}, "on_each_pair's_order": {"agree": 2, "disagree": 0, "too_close_to_tell": 1}, "mean_difference": -0.0233, "mean_absolute_difference_as_percent_of_the_mean_size": 3.5, "mean_absolute_difference_in_changes_between_members_as_percent_of_their_mean_size": 73.3}, "RPBE against rev-vdW-DF2": {"on_each_member's_sign": {"agree": 3, "disagree": 0}, "on_each_pair's_order": {"agree": 2, "disagree": 1}, "mean_difference": -0.21, "mean_absolute_difference_as_percent_of_the_mean_size": 14.7, "mean_absolute_difference_in_changes_between_members_as_percent_of_their_mean_size": 120.0}}}, {"quantity": "the barrier, as the rise from the reactants to the highest of them, the top and the products, in eV", "methods_and_checks": ["Plane-wave PAW DFT. rev-vdW-DF2 made the structures and vibrations, from starts that learned potentials proposed, and r²SCAN+rVV10, optB88-vdW and RPBE are single points on those structures. optB88-vdW is close kin to rev-vdW-DF2, so their agreement shows little, and RPBE has no dispersion, so it binds large fragments too weakly. A star marks what is adsorbed. Each fragment is alone in its cell on a clean face, where a film that grows is crowded and rough. Energies are electronic, with no zero-point energy unless they say so. Against 15 barriers of small molecules on Ru, Rh, Ir and NiAl, derived from measurements (three are those of functionals that match molecular beams, one of them RPBE), the mean absolute error was 0.41 eV (46% of the mean size) in rev-vdW-DF2, 0.50 (55%) in r²SCAN+rVV10, 0.35 (39%) in optB88-vdW and 0.16 (18%) in RPBE. On average rev-vdW-DF2 put the 7 from the gas 0.56 eV (77%) too low, the 5 splittings on the surface 0.29 eV (31%) too low and the 3 recombinations 0.28 eV (22%) too high. In rev-vdW-DF2, 29 differences between them of over 0.2 eV (0.87 on average) were 58% off, and 86% had the right sign. So rev-vdW-DF2 missed our pass mark (0.2 eV and 25%, with differences under 50% off and 85% right in sign). RPBE met it. Trends between faces are barely tested. No measured case had a halogen, a precursor or a large ligand, or was on Mo or a silicide. In all 26 whole reactions that were checked against tabulated enthalpies (of metal halides, carbonyls and RuO₄), all four methods put the way from the gaseous precursor to the film too far uphill, by a mean 1.6 to 1.9 eV a molecule (47% to 57% of the mean size). Their spread doesn't show this error, and how it's shared among the steps is unknown."], "members": [{"member": "MnP-type RhSi(011)", "rev-vdW-DF2": 1.4, "r²SCAN+rVV10": 1.59, "optB88-vdW": 1.43, "RPBE": 1.24}, {"member": "Rh(100)", "note": "On the lowest proposed path DFT found no saddle, and its products relaxed straight back to the reactants. The path may rise further, so the barrier is a lower bound for it. No minimum was found for HCl on this face, so the barrier leaves out the products. With HCl as a gas they lie 1.84 eV above the reactants in rev-vdW-DF2, and 0.32 eV above this top, so freeing it takes at least that much more.", "rev-vdW-DF2": 1.52, "r²SCAN+rVV10": 1.65, "optB88-vdW": 1.48, "RPBE": 1.44}, {"member": "Rh(111)", "note": "On the lowest proposed path DFT couldn't converge this step's saddle, so the barrier is only an estimate, which may be too high or too low. ", "rev-vdW-DF2": 1.55, "r²SCAN+rVV10": 1.77, "optB88-vdW": 1.49, "RPBE": 1.36}, {"member": "Rh(211)", "note": "On the lowest proposed path DFT couldn't converge this step's saddle, so the barrier is only an estimate, which may be too high or too low. No minimum was found for HCl on this face, so the barrier leaves out the products. With HCl as a gas they lie 2.13 eV above the reactants in rev-vdW-DF2, and 0.25 eV above this top, so freeing it takes at least that much more. ", "r²SCAN+rVV10": 2.09, "optB88-vdW": 1.82, "RPBE": 1.68}, {"member": "RhAl(110)", "rev-vdW-DF2": 1.5, "r²SCAN+rVV10": 1.71, "optB88-vdW": 1.43, "RPBE": 1.12}]}]}